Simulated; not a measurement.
{"formula": "WOF3", "space_group": "P2_12_12_1", "property": "Bader charges", "method": {"name": "r²SCAN+U (U = 3 eV on W), with Bader's analysis of the density", "program": "our DFT code", "known_error": "In our tests on over 100 crystals, our DFT code's and VASP's mean charges of an element differed by 0.01 e in the median, and by about 0.3 e at most, in perchlorates, where our DFT code's match a calculation with all the electrons."}, "notes": ["Sites are numbered by element in the order of the structure's list, and are given only where an element's atoms differ by 0.05 e or more.", "A Bader charge is not an oxidation state: in a salt it's usually smaller, and in an alloy it also counts how the atoms share the space.", "Our own script averages the atoms' charges, and gives any maximum of the density on a bond between two like atoms of a non-metal or metalloid to those atoms.", "The values leave out spin–orbit coupling.", "The remaining notes are on the crystal's structure and ground state.", "The gap in r²SCAN+U may be too narrow, but a U on Mo or W can also open a gap in a crystal that is really a metal.", "The magnetic orders were compared without spin–orbit coupling, which is strong on W, and can change which is lowest.", "r²SCAN+U can choose the wrong magnetic order, or give one to a crystal that really has none.", "A U can give moments to a compound with one d electron that really has none, as it does the metal SrVO₃, and VO₂, whose ions really pair."], "structure": {"cell": {"a": 5.103, "b": 5.556, "c": 9.226}, "sites": [["W", "4a", 0.1521, 0.1273, 0.1424], ["O", "4a", 0.0152, 0.3785, 0.2418], ["F", "4a", 0.0287, 0.898, 0.7407], ["F", "4a", 0.1714, 0.6447, 0.4978], ["F", "4a", 0.2606, 0.8948, 0.0098]], "relaxed_in": "r²SCAN+U (U = 3 eV on W)", "starting_structure": "a calculated one from the Alexandria database"}, "values": {"mean_charges_e": {"W": 3.08, "O": -1.08, "F": -0.67}, "charges_of_unlike_sites_e": {"F1": -0.64, "F2": -0.73, "F3": -0.64}, "mean_basin_volumes_Å3": {"W": 9.7, "O": 14.0, "F": 13.9}}, "ground_state": {"method": "r²SCAN+U", "program": "our DFT code", "energy_above_hull_meV_per_atom": 0, "magnetic_order": "antiferromagnetic"}, "run_times": {"this_property": ["Our DFT code, r²SCAN+U single point with Bader charges (20 atoms, 168 k-points, spin-polarised): 71 s on 16 vCPUs (AMD EPYC)."]}}